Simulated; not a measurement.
{"formula": "TlBi2NpO8", "space_group": "C2/m", "property": "refractive index and optical absorption", "method": {"name": "r²SCAN with spin–orbit coupling, by independent particles, with the shift that would give HSE06's gap without the coupling, and without excitons, local fields or phonons", "program": "dft", "known_error": "In our tests it missed 15 measured gaps of compounds of Tl, Pb or Bi by 0.4 eV on average, mostly too low, and eight refractive indices were 4% too high."}, "notes": ["Each transition is smeared by 0.1 eV, which limits how well an onset is placed.", "The remaining notes are on the crystal's structure and ground state.", "The ground state's two gaps alone don't show whether spin–orbit coupling has inverted the bands.", "Where empty 5f levels set the gap, that in r²SCAN can be far narrower than a hybrid functional's, and we haven't tested it against measurement.", "With spin–orbit coupling a gap in r²SCAN is usually too narrow, unless the bands are inverted, so it needn't be nearer the real one than the gap without."], "caution": "Some of these results are doubtful; see the notes after them.", "structure": {"cell": {"a": 7.47, "b": 6.994, "c": 7.349, "beta": 91.97}, "sites": [["Tl", "2a", 0, 0, 0], ["Bi", "4i", 0.4799, 0, 0.7501], ["Np", "2c", 0, 0, 0.5], ["O", "4g", 0, 0.2892, 0], ["O", "4h", 0, 0.2927, 0.5], ["O", "4i", 0.1663, 0, 0.3144], ["O", "4i", 0.1943, 0, 0.7253]], "relaxed_in": "r²SCAN", "starting_structure": "a calculated one from the Alexandria database"}, "values": {"refractive_index_at_long_wavelengths": 2.61, "electronic_permittivity": 6.79, "refractive_index_at_589_nm": 2.66, "refractive_index_at_589_nm_by_polarisation": {"at 9° from a": 2.49, "nearly perpendicular to the ab plane": 2.77, "along b": 2.75}, "birefringence_at_long_wavelengths": 0.463, "birefringence_at_589_nm": 0.285, "abbe_number": null, "onset_of_direct_absorption_at_1_per_μm_eV": 1.52, "onset_above_band_gap_eV": 0.15, "onset_of_direct_absorption_at_10_per_μm_eV": 1.53, "direct_absorption_at_589_nm_per_μm": 6.3, "efficiency_of_an_ideal_solar_cell_0.5_μm_thick_by_direct_absorption_percent": 27.8}, "ground_state": {"method": "r²SCAN", "program": "dft", "energy_above_hull_meV_per_atom": 106, "magnetic_order": "none"}, "notes_on_the_results": {"notes": ["Every transition is moved up by 1.33 eV, which without the coupling would make the least direct gap 1.58 eV, as in HSE06. The coupling narrows r²SCAN's least direct gap by 0.07 eV, to 0.18 eV, which the shift makes 1.52 eV. It narrows r²SCAN's band gap by 0.12 eV, and the same change turns the 1.48 eV in HSE06 into 1.36 eV.", "The absorption at 589 nm is rough: near that height above the edge, a sum on this k-mesh without the coupling can give over three times the converged absorption. The absorption that is given below without the coupling is the converged one.", "All polarisations reach 1 per μm together, at 1.52 eV.", "Up to 9 eV, the mean ε₂, smoothed by 0.1 eV, has peaks of 4.6 at 1.6 eV, 3.2 at 2.4 eV and 6.6 at 6.9 eV.", "Light of 589 nm lies above the direct gap, so the index there is the real part of a complex one, which we haven't tested and which can change fast with the wavelength. The mean index rises by 0.0282 from 656 to 486 nm, for an Abbe number of 59.2, which doesn't count, since the crystal absorbs at or near those wavelengths.", "Sunlight (AM1.5G) offers 34.3 mA/cm² above the band gap of 1.36 eV, of which a film 500 nm thick on a mirror, with no reflection at its front, absorbs 28.4 by direct transitions. With only the radiative loss of a perfect absorber with that gap, a film's efficiency would be 27.8%. That is as uncertain as the absorption near the edge.", "Without the coupling, by the same functional and shift, absorption would reach 1 per μm at 2.03 eV, which is 0.55 eV above its band gap of 1.48 eV; the spread between polarisations would be 0.10 eV; at 589 nm the absorption would be 0.53 per μm and the index 3.20; a film's efficiency would be 18.3%.", "With an empty 5f shell, the real absorption can begin far under HSE06's gap. UO₃'s begins about 1 eV under it (Wei et al., Chem. Sci. 16, 6744, 2025), and uranyl salts absorb from 2.5 eV (Skrodzki et al., Sci. Rep. 8, 11629, 2018), though our HSE06 gives UO₂F₂ a gap of 5.0 eV. The shift exceeds the unshifted direct gap with the coupling, so the strength of the absorption near the edge is uncertain. r²SCAN misplaces the f levels of Np, so the transitions from or to them are unreliable.", "HSE06's own gap with the coupling is 1.17 eV, where this spectrum takes 1.36."]}, "run_times": {"this_property": ["r²SCAN single point (12 atoms, 63 k-points): 14 s on 4 vCPUs (Intel Xeon).", "HSE06 single point with band energies (12 atoms, 96 k-points, bands at 5 k-points): 85 s on 16 vCPUs (AMD EPYC).", "r²SCAN+SOC single point with band energies (12 atoms, 72 k-points, with a search for the band edges over many further k-points): 76 s on 16 vCPUs (AMD EPYC).", "r²SCAN+SOC ground state and band symmetries (12 atoms, 144 k-points): 59 s on 16 vCPUs (Intel Xeon).", "r²SCAN+SOC single point with independent-particle optics (12 atoms, 256 k-points, 2,048-point k-mesh for the optics, 104 empty bands): 22 min on 16 vCPUs (AMD EPYC).", "r²SCAN single point with independent-particle optics (12 atoms, 256 k-points, 2,048-point k-mesh for the optics, 52 empty bands): 3.6 min on 16 vCPUs (Intel Xeon).", "r²SCAN single point with independent-particle optics (12 atoms, 192 k-points, 52 empty bands, k·p interpolation between the k-points): 26 min on 4 vCPUs (Intel Xeon).", "Together these used 9.6 vCPU-hours."]}}